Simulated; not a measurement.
{"material": "amorphous SiO₂/largely crystalline HfO₂ with an oxide layer of 75% Cs and 25% Pb", "family": "dipole layers between amorphous silica and largely crystalline hafnia", "design": {"dopant": "Cs", "codopant": "Pb", "share": 25}, "added_cations_1e14_per_cm2": {"Cs": 5.44, "Pb": 1.81}, "method": "Learned potentials made this structure. NEP89 quenched the two films, and PET-MAD relaxed them, and then, with every mass set to 25 u, melted the middle of the stack at 5000 K, held it at 3200 K for 4.5 ps, cooled it to 1400 K in 9 ps and then to 100 K, and relaxed it. r²SCAN at 500 eV (PAW, Γ point, dipole correction) then relaxed it for up to 12 steps, towards 0.12 eV/Å. Atoms tagged 0 stayed where the potentials put them, and those tagged 2 moved as one body. The undoped stacks' and crystalline oxides' values were calculated beforehand in the DFT code, with the same PAW files. A threshold shift is the vacuum step of a blank, which is the same stack with a layer of HfO₂, less this stack's.", "check_against_measurements": "This method missed its check: for six elements, differences between mean shifts were 0.32 V off, where 0.25 was allowed and predicting no change gives 0.44. That supports a large change's direction, and not its size. The other quantities are unchecked. No measured shift was compared for Cs. No measured shift was compared for Pb.", "limits": "There is no silicon channel, gate metal or fixed charge, and the layer was put at the interface by hand. The potentials have no explicit long-range electrostatics. PET-MAD's energies favour large dipoles more than r²SCAN's do, so it probably exaggerates differences between layers. The slab's free faces can set its gap. The melt's height is fixed by an assumed volume for each oxide, which the added thickness mostly repeats.", "note": "This is one small glass. Its step scatters from glass to glass by 0.6 to 1.2 V, depending on the layer, so only the mean of many is a prediction. A state's shares are as the DFT code divides it among the atoms, and another division would give other shares.", "zero_of_the_shifts": "The blank only adds HfO₂ to HfO₂, which should shift nothing, yet its vacuum step lies 0.26 ± 0.05 V from that of the stack with no layer, for an unknown cause. So the zero of these shifts is unsure by about that much, and those from the blank were mostly more negative than the measured ones.", "threshold_shift_of_all_cells_V": {"mean": -2.036, "standard_error": 0.105, "cells": 127, "mean_from_the_stack_with_no_layer": -1.767}, "r2SCAN": {"vacuum_step_hafnia_less_silica_eV": -0.45, "slab_gap_eV": 3.741, "highest_filled_state_shares": {"O": 0.94, "Si": 0.0, "Hf": 0.05, "Cs": 0.0, "Pb": 0.0}, "lowest_empty_state_shares": {"O": 0.63, "Si": 0.33, "Hf": 0.0, "Cs": 0.03, "Pb": 0.01}, "threshold_shift_V": -0.525, "largest_force_left_eV_per_angstrom": 0.108, "dopants": {"Cs": {"effective_coordination_number": 6.33, "oxygen_bond_angstrom": 3.156, "share_of_its_oxygens_on_Si": 0.57, "share_of_its_oxygens_on_Hf": 0.5}, "Pb": {"effective_coordination_number": 3.4, "oxygen_bond_angstrom": 2.326, "share_of_its_oxygens_on_Si": 0.38, "share_of_its_oxygens_on_Hf": 0.88}}, "Si_O_Si_bridges": 46, "oxygens_on_one_Si": 5, "O_O_bonds": 0}, "structure_from_the_learned_potentials": {"cell_angstrom": [10.5, 10.5, 31.0], "elements": "O O O O O O Si O Si Si Si O O O O O Si Si Si O O O O O O Si Si Si O O O Si O O O O Si O O O O Si O O O O Si Si O O Si Si O O Si O O O O O Si Si Si Si O O O Si O O O Si O O Hf O O Hf O Hf O O O Hf O Hf O O O O Hf O Hf Hf Hf Hf O O O O O O Hf O O O Hf O Hf O O O O Hf O O Hf Hf O O O Hf O O Hf O Hf O O O Hf Hf O O O Hf Hf O O O O Hf O O O Cs O Cs Cs Pb Cs Pb O O O Cs Cs", "tags": "1011100110110100010100100110001000010111100100001000111100111110010101012111221222212211122121112112112221111211222212122112211221112212211122211111111111111", "positions_angstrom": [[7.908, 2.609, 10.167], [5.072, 6.774, 6.791], [6.436, 4.774, 9.332], [7.208, 4.55, 11.69], [9.748, 3.486, 12.708], [7.881, 7.636, 6.453], [1.552, 8.604, 6.796], [7.686, 10.323, 9.763], [4.886, 5.287, 9.725], [4.148, 9.952, 6.628], [3.834, 9.32, 13.666], [5.004, 6.73, 10.463], [2.979, 3.093, 6.698], [3.594, 2.678, 12.555], [3.766, 5.393, 8.52], [9.77, 1.144, 8.885], [4.413, 2.364, 6.929], [5.515, 7.606, 11.713], [8.202, 1.289, 9.289], [4.115, 4.311, 10.728], [1.189, 4.68, 8.28], [5.832, 3.13, 6.621], [1.226, 1.67, 12.266], [2.469, 7.542, 7.66], [9.342, 5.638, 5.732], [0.226, 8.184, 10.69], [2.84, 1.342, 12.102], [9.357, 4.074, 6.179], [6.7, 7.83, 8.645], [0.802, 9.751, 7.659], [0.914, 6.793, 10.103], [0.252, 5.694, 9.141], [4.373, 0.968, 6.081], [9.897, 6.681, 8.14], [2.63, 5.498, 6.197], [6.732, 8.522, 11.185], [3.447, 0.871, 9.082], [4.858, 9.584, 14.827], [0.69, 9.671, 10.174], [4.746, 4.589, 13.189], [0.733, 7.962, 12.246], [7.42, 2.819, 6.901], [1.883, 1.278, 8.899], [1.049, 6.22, 14.273], [0.444, 3.66, 6.091], [4.423, 2.023, 8.518], [1.805, 4.212, 6.823], [0.62, 0.262, 8.899], [3.092, 0.205, 13.224], [3.784, 10.035, 8.221], [9.432, 7.019, 6.6], [6.34, 7.835, 7.067], [4.478, 8.664, 12.31], [9.347, 4.938, 9.936], [7.597, 8.671, 9.853], [3.023, 6.184, 12.459], [8.34, 2.939, 5.493], [7.462, 1.465, 7.834], [6.211, 6.667, 12.854], [3.521, 0.764, 10.709], [3.382, 4.427, 12.193], [6.273, 5.032, 12.97], [1.883, 7.086, 13.182], [3.541, 6.37, 7.246], [8.438, 3.956, 7.577], [9.107, 8.148, 10.292], [2.795, 9.296, 5.923], [7.817, 4.281, 10.165], [5.598, 9.187, 6.503], [1.725, 4.217, 12.111], [0.24, 7.899, 6.056], [0.793, 3.161, 12.933], [7.82, 3.042, 23.489], [10.021, 6.506, 20.428], [1.204, 6.557, 21.552], [9.754, 3.812, 17.151], [7.819, 10.043, 23.489], [3.981, 1.288, 23.986], [4.111, 3.883, 19.027], [1.316, 6.537, 25.081], [7.864, 1.29, 25.446], [10.348, 6.539, 23.687], [10.347, 3.039, 23.689], [2.653, 5.156, 18.549], [2.611, 4.788, 25.457], [1.316, 3.037, 25.082], [1.212, 8.566, 21.694], [4.058, 0.973, 21.854], [7.868, 1.926, 15.528], [7.863, 4.79, 25.444], [6.571, 3.037, 25.076], [3.177, 9.33, 19.614], [9.233, 4.788, 23.974], [0.559, 2.889, 21.23], [4.42, 7.783, 19.952], [7.903, 2.784, 21.357], [0.17, 1.288, 25.502], [6.368, 3.43, 20.239], [2.702, 6.471, 20.262], [5.424, 1.287, 25.507], [9.314, 5.244, 15.198], [1.515, 1.199, 20.808], [1.317, 10.037, 25.082], [0.169, 4.789, 25.503], [2.57, 6.541, 23.5], [8.551, 4.715, 21.93], [8.009, 3.774, 15.939], [9.403, 3.151, 19.994], [0.71, 4.858, 15.869], [10.346, 10.038, 23.69], [6.519, 4.272, 17.172], [0.716, 5.93, 17.729], [5.094, 10.038, 23.694], [6.57, 6.537, 25.075], [2.611, 1.291, 25.458], [5.423, 8.287, 25.507], [6.383, 9.641, 21.702], [9.234, 1.288, 23.974], [9.464, 1.572, 21.918], [2.568, 3.042, 23.498], [7.821, 6.542, 23.489], [7.943, 6.426, 21.086], [1.236, 4.029, 19.533], [2.611, 8.29, 25.456], [3.983, 8.288, 23.984], [0.968, 4.651, 22.08], [5.914, 4.946, 18.956], [5.423, 4.788, 25.507], [7.863, 8.289, 25.443], [1.106, 3.238, 14.555], [2.538, 10.071, 21.34], [9.905, 4.878, 18.88], [0.169, 8.287, 25.504], [5.094, 3.038, 23.694], [4.37, 8.538, 21.902], [6.57, 10.037, 25.076], [9.234, 8.288, 23.973], [8.014, 8.382, 21.628], [2.622, 4.669, 16.603], [6.854, 0.974, 21.188], [5.095, 6.537, 23.692], [3.981, 4.787, 23.985], [2.568, 10.044, 23.5], [7.975, 5.603, 19.158], [5.979, 9.103, 19.844], [4.126, 2.549, 15.57], [5.958, 6.342, 20.615], [4.72, 6.582, 15.548], [6.677, 1.388, 12.824], [9.34, 5.667, 13.07], [9.832, 9.751, 19.699], [4.806, 1.745, 19.892], [7.03, 4.519, 14.259], [2.601, 8.289, 14.042], [4.482, 6.423, 18.373], [10.487, 0.287, 14.691], [6.413, 10.281, 17.038]]}, "structure_after_r2SCAN": {"cell_angstrom": [10.5, 10.5, 31.0], "elements": "O O O O O O Si O Si Si Si O O O O O Si Si Si O O O O O O Si Si Si O O O Si O O O O Si O O O O Si O O O O Si Si O O Si Si O O Si O O O O O Si Si Si Si O O O Si O O O Si O O Hf O O Hf O Hf O O O Hf O Hf O O O O Hf O Hf Hf Hf Hf O O O O O O Hf O O O Hf O Hf O O O O Hf O O Hf Hf O O O Hf O O Hf O Hf O O O Hf Hf O O O Hf Hf O O O O Hf O O O Cs O Cs Cs Pb Cs Pb O O O Cs Cs", "tags": "1011100110110100010100100110001000010111100100001000111100111110010101012111221222212211122121112112112221111211222212122112211221112212211122211111111111111", "positions_angstrom": [[7.924, 2.615, 10.149], [5.072, 6.774, 6.791], [6.454, 4.74, 9.282], [7.25, 4.591, 11.638], [9.796, 3.416, 12.62], [7.881, 7.636, 6.453], [1.552, 8.604, 6.796], [7.692, 10.313, 9.764], [4.908, 5.245, 9.713], [4.148, 9.952, 6.628], [3.883, 9.23, 13.649], [5.055, 6.672, 10.467], [2.979, 3.093, 6.698], [3.637, 2.59, 12.533], [3.766, 5.393, 8.52], [9.77, 1.144, 8.885], [4.413, 2.364, 6.929], [5.558, 7.539, 11.727], [8.202, 1.289, 9.289], [4.16, 4.237, 10.695], [1.189, 4.68, 8.28], [5.832, 3.13, 6.621], [1.266, 1.564, 12.163], [2.469, 7.542, 7.66], [9.342, 5.638, 5.732], [0.265, 8.166, 10.7], [2.88, 1.255, 12.086], [9.357, 4.074, 6.179], [6.7, 7.83, 8.645], [0.802, 9.751, 7.659], [0.946, 6.798, 10.064], [0.252, 5.694, 9.141], [4.373, 0.968, 6.081], [9.897, 6.681, 8.14], [2.63, 5.498, 6.197], [6.782, 8.46, 11.201], [3.447, 0.871, 9.082], [4.93, 9.47, 14.796], [0.705, 9.66, 10.168], [4.827, 4.484, 13.156], [0.796, 7.887, 12.24], [7.42, 2.819, 6.901], [1.883, 1.278, 8.899], [1.154, 6.078, 14.262], [0.444, 3.66, 6.091], [4.423, 2.023, 8.518], [1.805, 4.212, 6.823], [0.62, 0.262, 8.899], [3.149, 0.126, 13.213], [3.784, 10.035, 8.221], [9.432, 7.019, 6.6], [6.34, 7.835, 7.067], [4.501, 8.606, 12.267], [9.37, 4.934, 9.91], [7.622, 8.653, 9.863], [3.084, 6.084, 12.446], [8.34, 2.939, 5.493], [7.462, 1.465, 7.834], [6.227, 6.616, 12.895], [3.56, 0.694, 10.689], [3.44, 4.327, 12.176], [6.339, 4.972, 12.962], [1.946, 6.984, 13.175], [3.541, 6.37, 7.246], [8.438, 3.956, 7.577], [9.139, 8.146, 10.296], [2.795, 9.296, 5.923], [7.839, 4.286, 10.138], [5.598, 9.187, 6.503], [1.783, 4.12, 12.032], [0.24, 7.899, 6.056], [0.837, 3.052, 12.824], [8.106, 2.254, 23.349], [10.25, 5.75, 20.371], [1.461, 5.8, 21.47], [9.969, 3.323, 16.939], [8.105, 9.255, 23.349], [4.267, 0.5, 23.846], [4.336, 3.14, 18.827], [1.602, 5.749, 24.941], [8.149, 0.502, 25.306], [10.634, 5.751, 23.547], [10.633, 2.251, 23.549], [2.892, 4.47, 18.448], [2.896, 4.0, 25.317], [1.602, 2.249, 24.942], [1.464, 7.81, 21.57], [4.407, 0.142, 21.69], [8.116, 1.636, 15.2], [8.149, 4.002, 25.304], [6.856, 2.249, 24.936], [3.403, 8.558, 19.464], [9.519, 4.0, 23.833], [0.826, 2.12, 21.057], [4.674, 7.046, 19.837], [8.172, 2.023, 21.2], [0.456, 0.5, 25.362], [6.585, 2.663, 20.117], [2.944, 5.714, 20.163], [5.709, 0.499, 25.367], [9.453, 5.086, 15.242], [1.816, 0.435, 20.679], [1.602, 9.249, 24.942], [0.455, 4.001, 25.363], [2.855, 5.753, 23.36], [8.831, 3.925, 21.789], [8.206, 3.455, 15.764], [9.646, 2.386, 19.816], [0.875, 4.594, 15.811], [10.632, 9.249, 23.55], [6.723, 3.691, 17.036], [0.92, 5.372, 17.754], [5.38, 9.25, 23.554], [6.856, 5.748, 24.935], [2.896, 0.503, 25.318], [5.709, 7.498, 25.367], [6.619, 8.92, 21.555], [9.519, 0.5, 23.834], [9.743, 0.822, 21.761], [2.854, 2.254, 23.358], [8.107, 5.754, 23.348], [8.184, 5.66, 21.001], [1.473, 3.262, 19.347], [2.897, 7.502, 25.315], [4.268, 7.499, 23.844], [1.237, 3.864, 21.92], [6.136, 4.223, 18.866], [5.709, 3.999, 25.366], [8.148, 7.501, 25.303], [1.176, 3.055, 14.429], [2.812, 9.292, 21.204], [10.136, 4.173, 18.794], [0.455, 7.498, 25.364], [5.38, 2.25, 23.554], [4.598, 7.767, 21.765], [6.856, 9.248, 24.936], [9.52, 7.5, 23.833], [8.218, 7.614, 21.493], [2.805, 4.278, 16.449], [7.167, 0.202, 20.988], [5.38, 5.749, 23.552], [4.267, 3.999, 23.845], [2.854, 9.256, 23.359], [8.203, 4.848, 19.068], [6.217, 8.367, 19.696], [4.385, 2.18, 15.532], [6.196, 5.586, 20.506], [4.732, 6.432, 15.581], [6.727, 1.178, 12.704], [9.409, 5.57, 13.127], [10.054, 8.993, 19.639], [5.076, 0.967, 19.714], [7.172, 4.434, 14.196], [2.661, 8.194, 14.028], [4.724, 5.695, 18.273], [10.754, 0.253, 14.885], [6.902, 9.807, 16.763]]}, "run_times": ["melt and quench of 2 cells with the learned potential PET-MAD, 64 runs (157 atoms): 2,016 to 4,639 s each on 4 vCPUs (AMD EPYC, Intel Xeon).", "r²SCAN relaxation, 127 runs (157 atoms): 111 to 1,214 s each on 16 vCPUs (AMD EPYC, Intel Xeon).", "HSE06 single point, 4 runs (157 atoms): 427 to 659 s each on 16 vCPUs (AMD EPYC)."]}